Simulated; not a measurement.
{"film": "amorphous In–Zn oxide (In:Zn = 1:2)", "defect": "two H in an oxygen vacancy", "series": "Pairs of H in oxygen vacancies in amorphous In–Zn oxide (In:Zn = 1:2), from site to site", "method": "Plane-wave PAW DFT in our DFT code, at the one k-point (¼, ¼, ¼) and at the film's own fixed lattice. r²SCAN found the structures, with the middle of a smooth cutoff at 330 eV in the searches and then at 540 eV. HSE06, DD-PBE0 and HISS are single points at those structures, at 510 eV. DD-PBE0 has 1/ε∞ = 0.249 of exact exchange, by the film's calculated ε∞, and HISS is a double range-separated hybrid. An even number of electrons was relaxed without spin, and then tested for a lower magnetic state in r²SCAN, but in the hybrids only at saddles with a narrow gap. \"HSE06, relaxed\" is no single point, but has each structure converged again in HSE06. At each charge DFT relaxed starting structures about the site, and for a full shell that stayed there a learned potential proposed more. The lowest form at the site was taken, which needn't be the lowest in the cell. Where hops were searched, it then settled, step by step, into any lower minimum that it reaches with its electrons kept, either over less than 0.2 eV or, if that minimum is no hop away, by a way no higher than its lowest hop. Values are for the settled form unless they say otherwise. At charge 0 only forms with both H on metals were searched, and others may lie lower. At +2, which was searched less widely, the pair is H₂, or one H on metal with a hydroxyl near it. A formation energy has the Fermi level at the conduction edge, counts O from ½O₂ and H from ½H₂ at rest, and has Kumagai and Oba's correction for a charge's images. A level (q/q′) is the Fermi level at which those charges tie. Levels are counted from the same method's conduction edge in the perfect cell, with its atoms at rest, so a negative one is in the gap and a positive one in the band. That edge is at Γ, from a 2×2×2 mesh. Electrons that spread over more than a quarter of the atoms are the band's, and give no value. Atoms' shares and charges, lengths and harmonic wavenumbers are r²SCAN's. A free energy adds the ideal gas and three modes for each atom that comes or goes, and no other change in the film's vibrations or edges. To see whether the glass itself had relaxed, each full shell's form was undone, with any missing O put back in the best of up to 25 holes. A form one hop away wasn't, and may include such a gain. It's the end of one of the lowest few hops, and others may end lower. In, Ga and Zn count as bonded to O within 2.65, 2.35 and 2.5 Å, and to H within 2.45, 2.2 and 2.25. A bond to O is broken or made if it passes that by 0.15 Å on both sides. Coordinates are in Å from the O, the vacant site, the H or the middle of two H.", "film's_making": "The film is modelled by 7 cubic, periodic and stoichiometric cells of 156 atoms, with no surface and no hydrogen of their own. A learned potential cooled each from a melt, at 10 K/ps from 1,900 to 700 K, at no pressure. 1 more of this film's cells was dropped for beginning to crystallise. r²SCAN relaxed the cells to zero pressure, though a cube keeps a shear stress of about 1 GPa, and aged them: it put a vacancy (neutral, and +2) or a proton at each O, or a hydride beside each metal atom, relaxed, undid that and relaxed again, and kept any form that was over 0.04 eV lower with no O–O or metal–metal bond. A wider search can still find lower ones. A sputtered or ALD film isn't made so, and its structure may differ.", "known_errors": "At 34 sites r²SCAN's search was repeated with twice the effort and another seed. Of their 60 forms, 49 kept their energy within 0.05 eV. Seven came out lower, by up to 0.4 eV (about 30% of r²SCAN's gap), and four higher, by up to 0.75. Forms in five compositions were relaxed again in cells eight times as large, in r²SCAN at the lower cutoff and with no new search. Some bare vacancies then gave their electrons to the band, and fell by 0.4 to 1.5 eV (30% of r²SCAN's gap or more), so the small cell can hold forms that a film wouldn't. They were all three neutral ones whose filled level lay within 0.3 eV of the conduction edge, three of 13 from there to 0.7, and seven of nine at +1 within 0.6, but none of 13 deeper forms. With electrons kept at the defect, 39 levels moved by 0.05 eV (root mean square; 4% of that gap), and 81 formation energies by 0.06, but 20 others, in which more than five atoms move over 0.5 Å, by 0.18 (15%). At the same structures, 16 r²SCAN levels differed in VASP by 0.04 eV, and 40 formation energies by 0.07 (root mean squares; 3 and 5% of the gap). From each method's conduction edge, 29 levels lay on average 0.57 eV higher in r²SCAN than in the RPA with G₀W₀'s edge, and 0.40 higher in HSE06 (19 and 14% of G₀W₀'s gap). DD-PBE0's and HISS's differed from the RPA's by 2 and 5% of it (root mean squares), though their gaps are 17% wider.", "lab_check": "We found no measured thermodynamic level or formation energy of this defect in an amorphous film, so those and their trends with composition are unchecked. HSE06's gap of amorphous InGaZnO₄ is 21% under measured ones, and DD-PBE0's and HISS's are 8 to 9% over.", "cell": {"atoms": "In24 Zn48 O84", "side_Å": 12.53, "film's_density_g/cm³": 6.17}, "site": "cell 2, site 96 (In2Zn2), an O that was chosen at random, apart from its cell's others", "that_O_in_the_perfect_film": {"its_metals_(and_how_many_O_each_has)": "Zn at 1.96 Å (4 O), Zn at 2.03 Å (4 O), In at 2.06 Å (5 O), In at 2.46 Å (6 O)", "Bader_charge_e": -1.27, "electron's_potential_energy_over_the_mean_at_O_eV": -0.32}, "cell's_gap_eV": {"r²SCAN": 0.82, "HSE06": 1.93, "DD-PBE0": 2.61, "HISS": 2.83, "HSE06, relaxed": 2.02}, "calculated_static_permittivity_in_the_correction": 14.1, "charges": [{"charge": "+2", "starting_structures": "31, of which 2 went to another place or bonding", "hydrogen_is": "one H on metal and a hydroxyl", "hydrogen": [{"nearest_O_Å": 2.767, "its_metals": "Zn at 1.69 Å (3 O), In at 1.87 Å (4 O)", "other_H_Å": 3.232, "Bader_charge_e": -0.43}, {"nearest_O_Å": 1.004, "next_O_Å": 1.64, "between_those_O_Å": 2.64, "nearest_O's_metals": "Zn at 2.04 Å (4 O), In at 2.17 Å (4 O), In at 2.35 Å (6 O)", "other_H_Å": 3.232, "Bader_charge_e": 0.63}], "from_the_chosen_site_Å": 1.43, "film's_change": {"furthest_move": "Zn by 0.97 Å", "move_over_0.5_Å": "2 Zn and 1 O", "bonds_broken": "1 Zn–O", "bonds_made": "2 Zn–O"}, "atoms_within_3.5_Å_xyz": "H -0.98 0.41 1.21; H 0.98 -0.41 -1.21; In -1.59 -0.13 -0.47; O 0.16 -0.92 -1.48; O 2.37 0.41 -0.91; O -1.24 1.60 -1.69; Zn 2.51 0.85 0.92; O 1.38 0.22 2.67; O -2.27 -2.05 0.11; Zn -1.84 1.38 2.31; Zn 1.78 1.89 -2.05; Zn 1.11 -3.03 0.76; Zn -0.35 -0.86 3.20; O 0.11 -2.55 2.31; In -0.70 0.11 -3.40", "H's_wavenumbers_cm⁻¹": [2955, 1512, 1154, 989, 926, 545], "formation_energy_eV": {"r²SCAN": 1.41, "HSE06": 1.55, "DD-PBE0": 2.16, "HISS": 2.49, "HSE06, relaxed": 1.61}, "of_which_the_images'_correction_in_r²SCAN_eV": 0.4, "to_add_for_a_free_energy_eV": {"for its H, against 0.05 bar of H₂": {"100 °C": 0.73}, "note": "Those two gases can't be in equilibrium together. In H₂, water sets a far lower potential for O, which wasn't calculated."}}, {"charge": "+1", "starting_structures": "2, of which 1 trapped their charge elsewhere in the film and 1 gave electrons to the conduction band", "no_form": "r²SCAN found none here, and the hybrids weren't tried."}, {"charge": "0", "starting_structures": "39, of which 1 went to another place or bonding", "hydrogen_is": "two H on metals", "hydrogen": [{"nearest_O_Å": 2.58, "its_metals": "Zn at 1.73 Å (3 O), In at 1.82 Å (3 O)", "other_H_Å": 2.759, "Bader_charge_e": -0.41}, {"nearest_O_Å": 2.74, "its_metals": "Zn at 1.68 Å (3 O), Zn at 1.76 Å (3 O), In at 1.97 Å (3 O)", "other_H_Å": 2.759, "Bader_charge_e": -0.46}], "has_settled_at_another_O_site": {"its_metals_(and_how_many_O_each_has)": "In at 2.17 Å (5 O), In at 2.26 Å (6 O), In at 2.30 Å (6 O), In at 2.37 Å (6 O)", "Bader_charge_e": -1.3, "electron's_potential_energy_over_the_mean_at_O_eV": 0.5}, "from_the_chosen_site_Å": 1.66, "film's_change": {"furthest_move": "O by 1.76 Å", "move_over_0.5_Å": "6 O, 3 In and 3 Zn", "bonds_broken": "5 In–O and 1 Zn–O", "bonds_made": "3 In–O and 2 Zn–O"}, "atoms_within_3.5_Å_xyz": "In -0.61 0.21 -1.14; H 1.03 -0.50 -0.77; H -1.03 0.50 0.77; O -0.05 -2.03 1.17; O 1.79 0.91 1.26; Zn -0.83 -0.48 2.22; Zn 1.05 -2.20 -0.46; O -2.09 -1.42 -0.97; O -0.96 2.22 -1.42; Zn -1.76 1.95 1.19; O -0.33 -0.65 -3.04; Zn 2.68 1.59 -0.34", "H's_wavenumbers_cm⁻¹": [1532, 1423, 1291, 1074, 667, 511], "formation_energy_eV": {"r²SCAN": 2.84, "HSE06": 2.59, "DD-PBE0": 2.59, "HISS": 2.61, "HSE06, relaxed": 2.59}, "formation_energy_at_the_chosen_site,_before_it_settles_eV": {"r²SCAN": 3.24, "HSE06": 2.94, "DD-PBE0": 2.94, "HISS": 2.96, "HSE06, relaxed": 2.94}, "to_add_for_a_free_energy_eV": {"note": "Those two gases can't be in equilibrium together. In H₂, water sets a far lower potential for O, which wasn't calculated."}}], "level_(+2/0)_from_the_conduction_edge_eV": {"r²SCAN": 0.71, "HSE06": 0.52, "DD-PBE0": 0.22, "HISS": 0.06, "HSE06, relaxed": 0.49}, "stable_charge_at_the_conduction_edge,_before_any_hop": {"r²SCAN": "+2", "HSE06": "+2", "DD-PBE0": "+2", "HISS": "+2", "HSE06, relaxed": "+2"}, "those_methods_agree_on_it": true, "formation_energy_of_this_site's_vacancy_with_no_H,_before_any_settling_elsewhere,_by_charge_eV": {"+2": {"r²SCAN": 4.25, "HSE06": 4.3, "DD-PBE0": 4.92, "HISS": 5.34, "HSE06, relaxed": 4.32}, "0": {"r²SCAN": 2.59, "HSE06": 2.31, "DD-PBE0": 2.33, "HISS": 2.77, "HSE06, relaxed": 2.31}}, "energy_of_filling_it_from_H₂,_for_each_H,_with_electrons_at_the_conduction_edge_eV": {"from charge 0 to 0": {"r²SCAN": 0.32, "HSE06": 0.31, "DD-PBE0": 0.31, "HISS": 0.09, "HSE06, relaxed": 0.31}, "from charge +2 to 0": {"r²SCAN": -0.51, "HSE06": -0.68, "DD-PBE0": -0.99, "HISS": -1.19, "HSE06, relaxed": -0.69}}, "notes": ["At charge 0, it settled outside the places or the bonding that were searched, and the values are for where it went.", "At charge 0, the film doesn't go back once the defect is undone, but in r²SCAN stays 0.19 eV over where it began."], "note_on_the_runs": "A run of rough relaxations has up to four, with the time of all and the steps of the longest.", "run_times": ["rough r²SCAN relaxations of a search, in our DFT code, 42 runs (156 to 157 atoms): 84 to 2,440 s each on 4 vCPUs (AMD EPYC, Intel Xeon).", "relaxations with a learned potential, and not DFT, 2 runs (157 atoms): 6 to 7 s each on one shared H100.", "r²SCAN relaxation and single point, in our DFT code, 5 runs (156 to 157 atoms): 127 to 408 s each on 8 vCPUs (AMD EPYC, Intel Xeon).", "single points in HSE06, DD-PBE0, HISS, with the search for lower states, in our DFT code, 4 runs (156 to 157 atoms): 40 to 56 s each on one H100.", "HSE06 relaxation and single point, in our DFT code, 4 runs (156 to 157 atoms): 22 to 27 s each on one H100.", "r²SCAN force constants by finite differences, in our DFT code, 3 runs (156 to 157 atoms): 521 to 914 s each on 8 vCPUs (Intel Xeon).", "the molecule O₂ in each method, in our DFT code (2 atoms): 65 s on one H200.", "the molecule H₂ in each method, in our DFT code (2 atoms): 80 s on one H200.", "rough r²SCAN relaxations of a search, in our DFT code (156 atoms): 37 s on 8 vCPUs (AMD EPYC).", "single points in r²SCAN, HSE06, DD-PBE0, HISS, with the search for lower states, in our DFT code (156 atoms): 104 s on one H100.", "single points in HSE06, with the search for lower states, in our DFT code (156 atoms): 34 s on one H100."]}